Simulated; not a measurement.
{"formula": "C2H8N6NiS2", "space_group": "P2_1/c", "property": "spin–orbit splittings at the band edges", "method": {"name": "r²SCAN with spin–orbit coupling", "program": "dft", "known_error": "In our tests on 11 semiconductors with no atom heavier than tellurium, r²SCAN's split-off energies were typically 5% under the measured ones (in Carrier and Wei, arXiv:cond-mat/0403409), while its gaps are usually too narrow, and its spin splittings have had only one test against measurement (Sakano et al., arXiv:1205.3005)."}, "notes": ["The bands, and so the gap, were made self-consistent with spin–orbit coupling, with no atom moved.", "The crystal has an inversion, which with time reversal keeps every level twofold, so no band's spins are split.", "Coordinates of k are in the reciprocal axes of the conventional cell."], "caution": "The crystal's structure or ground state is in some doubt; see the notes after the results.", "structure": {"cell": {"a": 9.28, "b": 6.819, "c": 5.881, "beta": 97.11}, "sites": [["Ni", "2a", 0, 0, 0], ["C", "4e", 0.3101, 0.044, 0.1588], ["N", "4e", 0.1616, 0.5826, 0.3558], ["N", "4e", 0.3069, 0.5414, 0.4604], ["N", "4e", 0.4365, 0.1098, 0.2684], ["H", "4e", 0.1546, 0.7319, 0.3285], ["H", "4e", 0.1537, 0.5195, 0.1962], ["H", "4e", 0.4393, 0.1664, 0.4271], ["H", "4e", 0.4679, 0.5807, 0.2974], ["S", "4e", 0.1519, 0.0837, 0.2899]], "relaxed_in": "r²SCAN+rVV10", "starting_structure": "a measured one from the Crystallography Open Database"}, "values": {"r²SCAN_gap_without_the_coupling_eV": 1.79, "r²SCAN_gap_with_the_coupling_eV": 1.76, "valence_top_at": "zone-boundary point k = (0, 0.5, 0.5)", "conduction_bottom_at": "near k = (0, 0, 0.42)", "valence_spin_splitting_meV": 0, "valence_spin_splitting_coefficient_α_eV_Å": 0, "conduction_spin_splitting_meV": 0, "conduction_spin_splitting_coefficient_α_eV_Å": 0}, "ground_state": {"method": "r²SCAN+rVV10", "program": "dft", "energy_above_hull_meV_per_atom": 165, "magnetic_order": "none"}, "notes_on_the_results": {"notes": ["Without the coupling, neither edge is a threefold level that lies clear of the other bands, so no split-off energy is given.", "The remaining notes are on the crystal's structure and ground state.", "Its volume ends 6% smaller than in the measured structure from which it began. The calculation leaves out thermal and zero-point expansion.", "In our tests on crystals of molecules, so narrow a gap in r²SCAN+rVV10 was typically 40 to 50% narrower than HSE06's."]}, "run_times": {"this_property": ["r²SCAN single point (38 atoms, 24 k-points): 10 s on 4 vCPUs (AMD EPYC).", "r²SCAN single point (38 atoms, 120 k-points): 13 s on 16 vCPUs (AMD EPYC).", "r²SCAN single point with band energies, 3 runs (38 atoms, 24 k-points): from 10 s (bands at 37 k-points) to 18 s (bands at 52 k-points) on 16 vCPUs, summing to 40 s.", "r²SCAN+SOC single point with band energies (38 atoms, 24 k-points, with a search for the band edges over many further k-points): 32 s on 16 vCPUs (Intel Xeon).", "Together these used 23 vCPU-minutes."]}}